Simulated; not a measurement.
{"formula": "LiTa3O8", "space_group": "P2_1/c", "property": "dielectric response", "method": {"name": "r²SCAN perturbation theory, at 0 K", "program": "dft", "known_error": "In our tests against measurements, in r²SCAN, electronic permittivities under 5, in transition metals' compounds, were typically 10% off (4 crystals), and static ones from 20 to 40 were 16% off (20, mostly measured at room temperature)."}, "notes": ["The indices and the reflectance, at normal incidence, hold well below the gap and above the vibrations, and the polarisability is by Clausius and Mossotti's relation. A single permittivity is a mean over directions, and the single index and the reflectance follow from the mean electronic permittivity. The principal indices are listed lowest first, and the birefringence is their spread.", "Tensors have x along a and y in the plane of a and b, and a Born tensor is that of the atom at its site's listed position, with a row for each direction of the field. An element's sites are numbered in the structure's order.", "The listed frequencies are harmonic, at Γ and transverse, with each degenerate set given once. Stability away from Γ wasn't calculated.", "The values leave out spin–orbit coupling.", "The remaining notes are on the crystal's structure and ground state.", "In a wide-gap oxide of Ti, V, Nb, Ta, Mo or W, the gap in r²SCAN is typically 0 to 15% below the measured edge of absorption, by our tests."], "caution": "Some of these results are doubtful; see the notes after them.", "values": {"static_permittivity": 27.6, "electronic_permittivity": 4.69, "ionic_permittivity": 22.9, "refractive_index": 2.17, "principal_refractive_indices": [2.132, 2.163, 2.202], "birefringence": 0.07, "reflectance_below_the_gap": 0.136, "electronic_polarisability_Å3_per_formula_unit": 18.1, "static_permittivity_tensor": [[28.5, 0, -3.1], [0, 29.1, 0], [-3.1, 0, 25.2]], "electronic_permittivity_tensor": [[4.62, 0, -0.06], [0, 4.85, 0], [-0.06, 0, 4.6]], "born_charges_e": [{"site": "Li", "mean": 1.31, "tensor": [[1.26, 0, -0.11], [0.04, 1.29, -0.04], [-0.11, 0, 1.38]]}, {"site": "Ta1", "mean": 6.19, "tensor": [[6.13, -1.11, 1.06], [0.7, 6.86, 0.69], [-0.05, -0.19, 5.59]]}, {"site": "Ta2", "mean": 6.32, "tensor": [[5.9, -0.49, -0.16], [1.27, 7.06, 0.5], [0.68, -1.21, 5.99]]}, {"site": "Ta3", "mean": 7.44, "tensor": [[7.5, -0.01, -1.05], [-0.37, 7.19, -0.08], [-0.8, 0.16, 7.62]]}, {"site": "O1", "mean": -2.48, "tensor": [[-2.27, 0.75, -0.39], [0.91, -3.51, 1.24], [-0.22, 1.0, -1.65]]}, {"site": "O2", "mean": -2.6, "tensor": [[-1.35, -0.49, -0.34], [-0.73, -2.91, 1.08], [0, 0.94, -3.54]]}, {"site": "O3", "mean": -2.44, "tensor": [[-1.89, 1.24, -0.44], [1.27, -3.29, 0.58], [-0.45, 0.53, -2.13]]}, {"site": "O4", "mean": -2.7, "tensor": [[-5.41, 0.44, -0.01], [0.29, -1.51, -0.19], [0.33, -0.11, -1.18]]}, {"site": "O5", "mean": -2.77, "tensor": [[-3.82, -1.04, 0.45], [-0.99, -3.03, 0.79], [0.32, 0.63, -1.45]]}, {"site": "O6", "mean": -2.75, "tensor": [[-1.27, 0.02, -0.36], [-0.15, -1.62, 0.11], [-0.82, 0.42, -5.36]]}, {"site": "O7", "mean": -2.81, "tensor": [[-1.64, 0.61, 0.4], [0.61, -3.34, -1.89], [0.5, -1.98, -3.47]]}, {"site": "O8", "mean": -2.72, "tensor": [[-3.14, 1.79, 0.96], [1.64, -3.21, -1.06], [0.61, -1.1, -1.8]]}], "infrared_active_frequencies_cm-1": [58, 71, 104, 108, 122, 137, 139, 155, 156, 166, 168, 178, 179, 187, 198, 205, 213, 220, 222, 227, 236, 240, 249, 260, 261, 272, 273, 280, 303, 308, 314, 317, 318, 333, 344, 349, 356, 365, 387, 400, 407, 414, 422, 424, 436, 439, 452, 464, 466, 493, 507, 520, 545, 555, 572, 581, 604, 624, 631, 639, 641, 652, 681, 818, 837, 853, 863, 897, 920], "permittivity_that_each_adds": [0.01, 1.29, 0.41, 0.01, 0.0, 0.66, 0.67, 0.11, 0.05, 0.18, 0.05, 1.54, 0.0, 0.02, 0.18, 1.38, 2.08, 0.19, 0.11, 0.24, 1.49, 4.34, 0.06, 0.34, 0.61, 0.31, 0.42, 0.09, 0.69, 0.66, 0.07, 0.08, 0.09, 0.45, 0.09, 0.01, 0.01, 0.01, 0.07, 0.0, 0.07, 0.0, 0.01, 0.09, 0.0, 0.27, 0.48, 0.0, 0.17, 0.05, 0.06, 0.32, 0.44, 0.05, 0.65, 0.22, 0.23, 0.16, 0.12, 0.18, 0.0, 0.02, 0.2, 0.0, 0.02, 0.0, 0.0, 0.0, 0.01], "other_optical_frequencies_cm-1": [49, 50, 70, 72, 91, 104, 107, 118, 118, 129, 146, 148, 166, 168, 170, 179, 190, 192, 199, 210, 214, 236, 243, 248, 260, 260, 264, 274, 279, 283, 288, 307, 313, 320, 330, 339, 342, 368, 369, 376, 384, 398, 401, 419, 421, 422, 426, 437, 448, 455, 466, 472, 492, 510, 536, 541, 551, 578, 601, 617, 624, 643, 653, 662, 671, 694, 702, 826, 828, 846, 901, 925], "highest_polar_longitudinal_frequency_cm-1": 927}, "structure": {"cell": {"a": 7.463, "b": 5.045, "c": 15.269, "beta": 107.26}, "sites": [["Li", "4e", 0.237, 0.2438, 0.0786], ["Ta", "4e", 0.0105, 0.7405, 0.1627], ["Ta", "4e", 0.2517, 0.7431, 0.4225], ["Ta", "4e", 0.498, 0.7387, 0.1666], ["O", "4e", 0.0005, 0.0634, 0.0983], ["O", "4e", 0.0854, 0.5882, 0.7844], ["O", "4e", 0.1477, 0.0652, 0.4513], ["O", "4e", 0.2345, 0.6003, 0.1545], ["O", "4e", 0.2769, 0.085, 0.8455], ["O", "4e", 0.3544, 0.6059, 0.5392], ["O", "4e", 0.4182, 0.0669, 0.2182], ["O", "4e", 0.4605, 0.5785, 0.8985]], "relaxed_in": "r²SCAN", "starting_structure": "a calculated one from the Materials Cloud three-dimensional crystals database, as copied in the data set Massive Atomic Diversity"}, "ground_state": {"method": "r²SCAN", "program": "dft", "energy_above_hull_meV_per_atom": 0, "magnetic_order": "none"}, "notes_on_the_results": {"notes": ["The k-mesh may be coarse for the vibrations. It wasn't refined further, since a small error in their forces would change the static permittivity by under 4%.", "Of the 22.9 that the ions add to the mean permittivity, 4.34 comes from the vibration at 240 cm⁻¹ (kinetic energy 83% O and 10% Ta) and 2.08 from that at 213 cm⁻¹ (81% Li and 17% O). The lowest vibration that adds 0.1 or more is at 71 cm⁻¹ (91% Ta), and adds 1.29. The polar vibrations' mean frequency, weighted by what each adds and taken over inverse squares, is 183 cm⁻¹.", "The lowest optical vibration's kinetic energy is 87% Ta and 13% O, and the highest one's 98% O.", "The structure's symmetry forbids piezoelectricity."]}, "run_times": {"this_property": ["r²SCAN DFPT Γ-point phonons, permittivity and Born charges with their ground state (48 atoms, 18 k-points, further k-points of its own for the field's response): 3.0 min on 16 vCPUs (AMD EPYC)."]}}